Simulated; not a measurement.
{"formula": "Hf2Zr4C3P3", "space_group": "C2/c", "property": "orbital make-up of the electronic states", "method": {"name": "r²SCAN, with Löwdin's projections of the states", "program": "our DFT code", "known_error": "In our tests on 61 crystals, our DFT code and VASP agreed within 0.05 eV on a centre and 1 point on a share nine times in ten, but another choice of orbitals often changes a share by 10 to 60% of itself, and typically moves a centre by 0.1 eV, or by 0.3 for an early metal's d and 0.7 for a metal's p."}, "notes": ["Our DFT code projects the states on free atoms' orbitals, made orthogonal by Löwdin's method, and our own script averages over energy, so counts and shares are approximate.", "A shell's centre is the mean energy of the middle 80% of its filled states, over all its element's atoms, and its marks are the means around their 10% and 90% points. Its count includes its share of the bonds, so a formally empty shell has one too.", "Energies are from the Fermi level, and states are counted down to −17 eV. A shell may have gaps between its marks, so its centre is a mean and needn't be a level. Weight in a distant band can pull a mark far out, and the centre too.", "Densities of states are of both spins, and are converged to about 5%, except beside narrow peaks and in dips. Those at the Fermi level are averaged over about 0.1 eV, so beside a steep edge they take in its tail.", "The rest of the states lies in shells that aren't named, such as most elements' outer s, or in no orbital, as between the atoms. Most metals' empty p shells aren't projected on, so their neighbours' counts and shares take in part of that weight.", "These states are calculated without spin–orbit coupling, which would split Hf 5d."], "structure": {"cell": {"a": 10.352, "b": 5.978, "c": 12.592, "beta": 105.9}, "sites": [["Hf", "8f", 0.049, 0.0835, 0.8963], ["Zr", "8f", 0.1184, 0.417, 0.1052], ["Zr", "8f", 0.2147, 0.4163, 0.3948], ["C", "4c", 0.25, 0.25, 0], ["C", "8f", 0.0819, 0.2457, 0.5], ["P", "4e", 0, 0.587, 0.25], ["P", "8f", 0.1647, 0.0813, 0.2498]], "relaxed_in": "r²SCAN", "starting_structure": "a calculated one from the Open Quantum Materials Database"}, "values": {"filled_shells": {"Hf 5d": {"electrons_per_atom": 2.9, "centre_eV": null, "lower_mark_eV": null, "upper_mark_eV": -0.8}, "Zr 4d": {"electrons_per_atom": 2.9, "centre_eV": null, "lower_mark_eV": null, "upper_mark_eV": -0.6}, "C 2p": {"electrons_per_atom": 3.4, "centre_eV": -3.1, "lower_mark_eV": -4.7, "upper_mark_eV": -2.0}, "P 3p": {"electrons_per_atom": 3.8, "centre_eV": -3.15, "lower_mark_eV": -5.1, "upper_mark_eV": -1.2}}, "states_at_the_fermi_level_per_eV_per_atom": 0.41, "mean_states_per_eV_per_atom_in_ranges_from_the_fermi_level": {"−1.5 to 0 eV": 0.3, "−0.3 to 0 eV": 0.36, "0 to 0.3 eV": 0.43, "0 to 1.5 eV": 0.27}, "shares_at_the_fermi_level_percent": {"Zr 4d": 56, "Hf 5d": 22, "P 3p": 11, "C 2p": 6, "the rest": 5}, "states_at_the_fermi_level_per_eV_per_atom_of_its_element": {"Hf 5d": 0.54, "Zr 4d": 0.68, "C 2p": 0.1, "P 3p": 0.18}}, "ground_state": {"method": "r²SCAN", "program": "our DFT code", "energy_above_hull_meV_per_atom": 68, "magnetic_order": "none"}, "notes_on_the_results": {"notes": ["Part of Hf 5d lies far down, among the s bands, which pull its lower mark down to −9.7 eV, and can pull its centre too, which comes out at −3.56 eV, so neither is given as a value.", "Part of Zr 4d lies far down, among the s bands, which pull its lower mark down to −8.7 eV, and can pull its centre too, which comes out at −3.18 eV, so neither is given as a value.", "Within 1.5 eV of the Fermi level the density of states, per eV and atom and averaged over about 0.1 eV, is highest (0.45) at +0.10 eV. It stays above half of that from −1.03 to +0.47 eV. Within 1.5 eV of the Fermi level it is lowest (0.13) at +0.75 eV."]}, "run_times": {"this_property": ["Our DFT code, r²SCAN single point with density of states (24 atoms, 147 k-points, 1,014-point k-mesh for the density of states): 4.5 min on 16 vCPUs (Intel Xeon)."]}}